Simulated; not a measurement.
{"formula": "BaSrCu", "space_group": "Pm", "property": "Bader charges", "method": {"name": "r²SCAN+rVV10, with Bader's analysis of the density", "program": "our DFT code", "known_error": "In our tests on over 100 crystals, our DFT code's and VASP's mean charges of an element differed by 0.01 e in the median, and by about 0.3 e at most, in perchlorates, where our DFT code's match a calculation with all the electrons."}, "notes": ["Sites are numbered by element in the order of the structure's list, and are given only where an element's atoms differ by 0.05 e or more.", "A Bader charge is not an oxidation state: in a salt it's usually smaller, and in an alloy it also counts how the atoms share the space.", "Our own script averages the atoms' charges, and gives any maximum of the density on a bond between two like atoms of a non-metal or metalloid to those atoms."], "caution": "Some of these results are doubtful; see the notes after them.", "values": {"mean_charges_e": null}, "structure": {"cell": {"a": 7.678, "b": 4.35, "c": 8.18, "beta": 109.1}, "sites": [["Ba", "1a", 0, 0, 0], ["Ba", "1a", 0.1584, 0, 0.5252], ["Sr", "1b", 0.503, 0.5, 0.0247], ["Sr", "1b", 0.6521, 0.5, 0.5366], ["Cu", "1a", 0.407, 0, 0.2728], ["Cu", "1b", 0.2685, 0.5, 0.2689]], "relaxed_in": "r²SCAN+rVV10", "starting_structure": "a calculated one from the Alexandria database"}, "ground_state": {"method": "r²SCAN+rVV10", "program": "our DFT code", "energy_above_hull_meV_per_atom": 63, "magnetic_order": "ferromagnetic", "kind_of_order_is_decided_in_this_method": false}, "notes_on_the_results": {"notes": ["A run for this analysis departs from the ground state's: a moment differs by 0.21 μB. So one of the two isn't converged, or they are in different states. For that reason its figures, which follow, don't count as the crystal's values.", "Bader charges, in e, as each element's mean: Ba +0.70, Sr +0.50 and Cu −1.20.", "Where an element's atoms differ, their charges by site are: Ba1 +0.66, Ba2 +0.75, Sr1 +0.55, Sr2 +0.45, Cu1 −1.28 and Cu2 −1.13.", "The atoms' regions have mean volumes, in Å³, of: Ba 46.4, Sr 47.5 and Cu 35.1.", "The remaining notes are on the crystal's structure and ground state.", "The magnetic order is undecided, since no order with opposed spins was tried. DFT often gives a metal weak moments that the real one lacks, so this one's may not be real."]}, "run_times": {"this_property": ["Our DFT code, r²SCAN+rVV10 single point with Bader charges (6 atoms, 360 k-points, spin-polarised): 9.6 min on 16 vCPUs (AMD EPYC)."]}}